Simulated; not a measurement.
{"formula": "TiSi2", "space_group": "Fddd", "property": "dilute substitutional solute", "of": {"solute": "B", "on_the_site_of": "Si"}, "method": {"name": "r²SCAN supercell, relaxed in a fixed cell and corrected for its strain", "program": "dft", "known_error": "In pure non-magnetic metals, plain r²SCAN missed 22 measured heats of solution by 0.13 eV on average and up to 0.5, 32 changes of volume by 0.6 Å³ and up to 3.8, with transition metals' the worst, and 18 bindings with a vacancy by 0.07 eV and up to 0.2, and all three heats at saturation were 0.3 to 0.7 eV too high; no compound was checked."}, "notes": ["One atom of B took the place of one of Si in a supercell of 48 atoms that repeats every 9.5 Å, and the atoms were relaxed in the fixed cell.", "No site between the atoms was calculated, and B usually prefers one in a metal. Each relaxation kept its starting symmetry, so a lower form with less would have been missed. Zero-point motion and the entropy of vibrations are left out.", "In a compound the vacancy that binds most strongly may be a rare one, and the commonest may bind much less, or be repelled.", "The remaining notes are on the crystal's structure and ground state.", "A real form can lie above another if it is made at high pressure or temperature. DFT can also misrank two forms, as r²SCAN puts rutile above anatase, and hcp Co above bcc."], "values": {"replaces": "Si", "heat_of_solution_from_its_element_eV": 1.78, "chemical_potential_of_the_replaced_atom_for_that_heat_from_its_element_eV": 0.0, "heat_of_solution_at_saturation_eV": 2.66, "change_of_volume_Å3_per_solute_atom": -5.9, "strongest_binding_with_a_neighbouring_vacancy_eV": 0.66, "that_vacancy_is_of": "Si"}, "structure": {"origin_choice": 2, "cell": {"a": 4.777, "b": 8.229, "c": 8.523}, "sites": [["Ti", "8a", 0.125, 0.125, 0.125], ["Si", "16f", 0.125, 0.4624, 0.125]], "relaxed_in": "r²SCAN", "starting_structure": "a measured one from the Crystallography Open Database"}, "ground_state": {"method": "r²SCAN", "program": "dft", "energy_above_hull_meV_per_atom": 23, "magnetic_order": "none"}, "notes_on_the_results": {"notes": ["Its heat of solution on Si is 1.78 eV, counted from α-rhombohedral B (space group R-3m). That is for the growth of the host that favours the solute most, with a chemical potential, counted from the element at 0 K, of 0.00 eV for Si, in equilibrium with solid TiSi from the Materials Project. At saturation the heat on Si is 2.66 eV, with chemical potentials, counted from the elements at 0 K, of −0.88 eV for B and 0.00 eV for Si, in equilibrium with solid TiB₂ from the Materials Project. The higher that is, the less dissolves there. The other elements' sites weren't calculated, and may be cheaper.", "Relaxing moves the nearest atoms: 5 Si by 0.10 Å inwards on average; 5 Ti by 0.04 Å inwards on average. By the cell's stress and the host's bulk modulus, each atom of B would shrink the crystal by 5.9 Å³, or 42% of a mean atom's volume. For the fixed cell's strain, 0.02 eV has been taken off its energy there. No moment was put on the solute.", "Its binding energy with a vacancy of Si at 2.52 Å is 0.66 eV, so they attract. There the B moves 1.14 Å away from the empty site. With other neighbours it is 0.52 eV for Ti at 2.74 Å, 0.18 eV for Ti at 2.78 Å, 0.06 eV for Si at 2.79 Å and −0.03 eV for Si at 2.68 Å, and no more for the rest. Each is counted from the solute and the vacancy in cells of their own, with every cell corrected for its strain.", "The remaining notes are on the crystal's structure and ground state.", "The crystal lies 23 meV per atom above another structure of this formula, one from the Materials Project in space group Cmcm."]}, "run_times": {"this_property": ["Choice of a supercell: 3 s on 16 vCPUs (Intel Xeon).", "r²SCAN single point, 3 runs (6 atoms, 12×12×12 k-mesh): 8 to 13 s each on 4 vCPUs, summing to 33 s.", "r²SCAN single point, 18 runs: from 22 s (47 atoms, 3×3×3 k-mesh, spin-polarised) to 2.7 min (47 atoms, 6×6×6 k-mesh) on 16 vCPUs (AMD EPYC), summing to 22 min.", "r²SCAN relaxation in a fixed cell, 18 runs (3×3×3 k-mesh): from 22 s (48 atoms, 4 steps) to 81 s (47 atoms, 7 steps) on 16 vCPUs, summing to 11 min.", "Together these used 8.8 vCPU-hours.", "Its runs, timed or not, include those on the perfect crystal, but not any shared ones behind its elements' energies and its competing phases."]}}